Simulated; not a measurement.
{"formula": "Hf3Ru4Ga", "space_group": "Pmmm", "property": "Mössbauer parameters", "of": {"nucleus": "99Ru"}, "method": {"name": "r²SCAN", "program": "dft", "known_error": "In our tests its isomer shifts missed 11 measured ones by 0.06 mm/s on average, of a range of 1.9."}, "notes": ["The parameters are for atoms at rest. Velocities are for the γ ray of 89.4 keV. The coupling is eQVzz, for the excited level's tabulated quadrupole moment Q of +231 mb (Stone, IAEA, INDC(NDS)-0833, 2021). A site's number counts its element's sites in the structure's order.", "The isomer shift is against Ru metal, from the density at the nucleus by a straight line that is fitted to the measured shifts of 11 sites. Four of those are complex ions, which we calculated in salts of our own choice. We haven't compared this nucleus's calculated couplings with measured ones.", "Spin–orbit coupling is left out, which can move the gradients at and beside Hf. In our tests it moved some heavy elements' by next to nothing, and Bi's in Bi₂Se₃ by over half."], "values": {"sites": {"Ru1": {"isomer_shift_mm_per_s": -0.09, "quadrupole_coupling_mm_per_s": -0.18, "Vzz_1e21_V_per_m2": -2.29, "asymmetry": 0.41, "Vzz_axis": "along c"}, "Ru2": {"isomer_shift_mm_per_s": -0.39, "quadrupole_coupling_mm_per_s": -0.5, "Vzz_1e21_V_per_m2": -6.42, "asymmetry": 0.44, "Vzz_axis": "along b"}, "Ru3": {"isomer_shift_mm_per_s": -0.25, "quadrupole_coupling_mm_per_s": -0.24, "Vzz_1e21_V_per_m2": -3.15, "asymmetry": 0.5, "Vzz_axis": "along c"}}, "mean_isomer_shift_mm_per_s": -0.24}, "structure": {"cell": {"a": 3.216, "b": 4.455, "c": 8.935}, "sites": [["Hf", "1a", 0, 0, 0], ["Hf", "2r", 0, 0.5, 0.2617], ["Ru", "1f", 0.5, 0.5, 0], ["Ru", "1h", 0.5, 0.5, 0.5], ["Ru", "2s", 0.5, 0, 0.2551], ["Ga", "1c", 0, 0, 0.5]], "relaxed_in": "r²SCAN", "starting_structure": "a calculated one from the Alexandria database"}, "ground_state": {"method": "r²SCAN", "program": "dft", "energy_above_hull_meV_per_atom": 11, "magnetic_order": "none"}, "notes_on_the_results": {"notes": ["By Löwdin's projections, Ru1's d orbitals hold 7.41 electrons, and dxy + dx²−y² − (dxz + dyz)/2 − dz² is +0.01, with z along the axis of Vzz; Ru2's d orbitals hold 7.50 electrons, and dxy + dx²−y² − (dxz + dyz)/2 − dz² is −0.03, with z along the axis of Vzz; Ru3's d orbitals hold 7.46 electrons, and dxy + dx²−y² − (dxz + dyz)/2 − dz² is −0.02, with z along the axis of Vzz. These counts move charge from anions to cations, so they compare only between sites with like neighbours, and to about 0.03 electron. A positive imbalance makes Vzz more positive, but uneven p orbitals, which aren't counted, often outweigh it.", "The remaining notes are on the crystal's structure and ground state.", "The crystal lies 11 meV per atom above another structure of this formula, one built by analogy with a form of Hf₃Ru₄In, in space group R-3m."]}, "run_times": {"this_property": ["r²SCAN single point with electric field gradients, 2 runs (8 atoms): 20 s (1,400 k-points) and 38 s (3,136 k-points) on 16 vCPUs (AMD EPYC).", "r²SCAN single point (8 atoms, 640 k-points): 43 s on 4 vCPUs (AMD EPYC).", "Together these used 18 vCPU-minutes."]}}